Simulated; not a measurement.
{"formula": "Fr3Lu(PO4)2", "space_group": "P-3m1", "property": "point defect", "of": {"defect": "Sm on Lu's site"}, "method": {"name": "HSE06 supercell at one k-point, with the atoms held where r²SCAN left them after a search in PBEsol, and corrected for its size, with the 4f electrons of Sm held in the core, as many as Sm³⁺ has", "program": "VASP 6.6.1, with our DFT code for the band gap and the permittivities, and pydefect 0.10.1 for the correction", "known_error": "This sort of defect wasn't checked systematically, but donors' levels deeper than 0.1 eV were 0.3 eV from measured ones on average, and anion vacancies' 0.5 eV; any level at which the 4f shell of Sm gains or loses an electron is missing, and so is any charge that needs one."}, "notes": ["Charges from +2 to −2 were calculated, in a supercell of 56 atoms whose images lie 10.5 Å apart. There, at one mean-value k-point, away from Γ, VASP relaxed 14 defect structures with PBEsol, and then, with r²SCAN, the best at each charge that the defect held. A relaxation stops, often at its first step in the second functional, once it is predicted to gain under 4 meV more in the first or 8 meV in the second, and that gain is counted. One that runs out of steps may have up to 50 meV left. The size correction (after Kumagai and Oba) uses a static permittivity of 9.5 to 11.4 by axis.", "An electron that might trap itself beside it wasn't sought.", "The remaining notes are on the crystal's structure and ground state.", "Nearly all the compounds of Fr from which the hull is built are copies of like elements' compounds, so a missing competing phase is likelier than usual.", "The gap in r²SCAN is typically 20 to 30% too narrow, by our tests."], "caution": "Some of these results are doubtful; see the notes after them.", "structure": {"cell": {"a": 5.768, "c": 8.76}, "sites": [["Fr", "1a", 0, 0, 0], ["Fr", "2d", "1/3", "2/3", 0.2264], ["Lu", "1b", 0, 0, 0.5], ["P", "2d", "1/3", "2/3", 0.6967], ["O", "2d", "1/3", "2/3", 0.8714], ["O", "6i", 0.1865, 0.8135, 0.6382]], "relaxed_in": "r²SCAN", "starting_structure": "a guess, made by putting other elements into a known structure and scaling its cell"}, "values": {"stable_charges": null, "transition_levels": null}, "ground_state": {"method": "r²SCAN", "program": "our DFT code", "energy_above_hull_meV_per_atom": 0, "magnetic_order": "none"}, "notes_on_the_results": {"notes": ["VASP then ran HSE06 on two of the defect's structures and on the perfect cell, with the atoms held. Those are the states that were stable in r²SCAN or might become so, and the hybrid hasn't tested any other charge. The valence-band top is the perfect cell's highest level, moved by r²SCAN's step from its k-point to the true top, and the gap of 6.1 eV is HSE06's by our DFT code. These values leave out spin–orbit coupling, which hardly changes the ground state's gap.", "Its levels in HSE06 aren't settled, since the study in r²SCAN, with self-interaction taken out, traps a hole on it, and the hybrid binds it less than that study does, and by under 0.6 eV if at all, on a structure from that study.", "Counting from the valence-band top, the study from r²SCAN's energies, in the same gap, has (+1/0) at 0.81 eV. That study's energy at a charge of +1 isn't plain r²SCAN's, whose self-interaction tends to spread a carrier. The trapped hole's energy is taken from its orbital, as calculated in the same structure without that carrier. Not all of that study's levels are settled.", "These further numbers aren't settled. By HSE06's own states, at +1 and 0, (+1/0) lies 0.03 eV above the valence-band top. The energy of so spread a hole depends on the cell. At its one k-point, the perfect crystal's highest filled level lies 0.02 eV below the valence-band top, and the hole gains up to 0.13 eV by exchange with itself."]}, "run_times": {"this_property": ["Our DFT code, r²SCAN single point (14 atoms, 48 k-points): 12 s on 4 vCPUs (Intel Xeon).", "Our DFT code, HSE06 single point with band energies (14 atoms, 36 k-points, bands at 2 k-points): 2.6 min on 16 vCPUs (Intel Xeon).", "Our DFT code, r²SCAN single point with band energies (14 atoms, 100 k-points, bands at 4 k-points): 16 s on 4 vCPUs (Intel Xeon).", "Our DFT code, r²SCAN DFPT Γ-point phonons, permittivity and Born charges with their ground state (14 atoms, 48 k-points, 4×4×4 k-mesh for the field's response in a reduced basis): 3.2 min on 16 vCPUs (AMD EPYC).", "pydefect, finite-size charge corrections, 15 runs: 2 to 3 s each on 4 vCPUs, summing to 31 s.", "Its runs, timed or not, include those on the perfect crystal, and the semilocal search for the defect's structures."]}}